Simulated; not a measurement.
{"formula": "Na3SnSi3O9F", "space_group": "C2/m", "property": "effective masses", "method": {"name": "r²SCAN without spin–orbit coupling or phonons, as the bare bands' conductivity masses, averaged over each edge's carriers at 300 K", "program": "The DFT code and BoltzTraP2 26.3.1", "known_error": "We have no test on bands as narrow as its holes', whose masses depend strongly on the functional, and whose real carriers often hop as small polarons, while in our tests the electrons' masses of 12 semiconductors were 8% off HSE06's."}, "notes": ["A carrier's mass is the harmonic mean over directions.", "The distance to the next band is the least at one k-point, among the states within 0.1 eV of the edge.", "Coordinates of k are in the reciprocal axes of the conventional cell.", "The remaining notes are on the crystal's structure and ground state.", "The gap in r²SCAN is typically 20 to 30% too narrow, by our tests."], "values": {"electron_mass_mₑ": 0.54, "electron_masses_by_direction_mₑ": {"at 15° from [10−1]": 0.5, "at 13° from [101]": 0.55, "along b": 0.56}, "electron_density_of_states_mass_mₑ": 0.53, "effective_density_of_conduction_states_at_300_K_per_cm3": 9.6e+18, "conduction_bottom_at": "Γ", "distance_to_the_next_conduction_band_eV": 1.33, "hole_mass_mₑ": 7.0, "hole_masses_by_direction_mₑ": {"at 9° from the normal to the ab plane": 5.5, "along b": 6.1, "at 9° from a": 12}, "hole_density_of_states_mass_mₑ": 6.9, "effective_density_of_valence_states_at_300_K_per_cm3": 4.5e+20, "valence_top_at": "zone-boundary point k = (0, 1, 0)", "distance_to_the_next_valence_band_eV": 0.08}, "structure": {"cell": {"a": 10.561, "b": 13.98, "c": 6.527, "beta": 111.78}, "sites": [["Na", "4i", 0.0112, 0, 0.7626], ["Na", "8j", 0.2423, 0.1356, 0.5796], ["Sn", "4g", 0, 0.2238, 0], ["Si", "4h", 0, 0.2856, 0.5], ["Si", "8j", 0.2023, 0.3895, 0.8986], ["O", "4i", 0.3421, 0, 0.0915], ["O", "8j", 0.051, 0.2227, 0.3387], ["O", "8j", 0.1287, 0.3539, 0.6405], ["O", "8j", 0.1347, 0.114, 0.0364], ["O", "8j", 0.1496, 0.3245, 0.0549], ["F", "4i", 0.1491, 0, 0.5693]], "relaxed_in": "r²SCAN", "starting_structure": "a measured one from the Crystallography Open Database"}, "ground_state": {"method": "r²SCAN", "program": "dft", "energy_above_hull_meV_per_atom": 0, "magnetic_order": "none"}, "run_times": {"this_property": ["r²SCAN single point with band energies, 5 runs (34 atoms, 24 k-points): from 15 s (bands at 40 k-points) to 39 s (bands at 320 k-points) on 16 vCPUs (AMD EPYC), summing to 2.6 min.", "r²SCAN single point with band energies (34 atoms, 24 k-points, bands at 1 k-point): 25 s on 4 vCPUs (AMD EPYC).", "BoltzTraP2, band interpolation and Boltzmann transport (34 atoms, 7 bands, 378 irreducible k-points): 4 s on 4 vCPUs (AMD EPYC).", "Together these used 44 vCPU-minutes."]}}